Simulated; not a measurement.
{"formula": "C12H10Br2N2Zn", "space_group": "P-1", "property": "electric field gradients and quadrupole couplings", "method": {"name": "r²SCAN+rVV10", "program": "dft", "known_error": "In our tests on 74 crystals, 83 quadrupole couplings of various elements lay typically 10% from the measured ones, and within 25% four times in five, though small ones can be far off."}, "notes": ["The gradients are for atoms at rest. Vzz is the tensor's principal value of largest size. A coupling is the size of eQVzz/h, for the isotope's tabulated quadrupole moment Q (Stone, IAEA, INDC(NDS)-0833, 2021). A site's number counts its element's sites in the structure's order.", "Our tests had no ²H, and no ¹⁴N in a molecule. Where water or a CH₃, NH₃ or NH₄ group turns, a measured coupling is an average, and can be far smaller.", "The remaining notes are on the crystal's structure and ground state.", "The gap in r²SCAN+rVV10 is typically 20 to 30% too narrow, by our tests."], "caution": "Some of these results are doubtful; see the notes after them.", "structure": {"cell": {"a": 5.43, "b": 7.721, "c": 15.386, "alpha": 77.87, "beta": 88.29, "gamma": 89.58}, "sites": [["N", "2i", 0.1217, 0.3263, 0.3227], ["N", "2i", 0.1316, 0.6632, 0.153], ["H", "2i", 0.0046, 0.219, 0.747], ["H", "2i", 0.0377, 0.4726, 0.6252], ["H", "2i", 0.0317, 0.1035, 0.6266], ["H", "2i", 0.0609, 0.2693, 0.0564], ["H", "2i", 0.262, 0.1075, 0.2805], ["H", "2i", 0.2494, 0.565, 0.0439], ["H", "2i", 0.3228, 0.0461, 0.836], ["H", "2i", 0.3487, 0.6606, 0.5329], ["H", "2i", 0.3533, 0.163, 0.5142], ["H", "2i", 0.4012, 0.0702, 0.0808], ["Zn", "2i", 0.3486, 0.5048, 0.2425], ["C", "2i", 0.0253, 0.2275, 0.8157], ["C", "2i", 0.0461, 0.6127, 0.6252], ["C", "2i", 0.0436, 0.9635, 0.6263], ["C", "2i", 0.0573, 0.2561, 0.9877], ["C", "2i", 0.1218, 0.1527, 0.3223], ["C", "2i", 0.1164, 0.6511, 0.0676], ["C", "2i", 0.2038, 0.131, 0.8664], ["C", "2i", 0.2206, 0.7193, 0.5736], ["C", "2i", 0.2232, 0.9008, 0.5734], ["C", "2i", 0.226, 0.1456, 0.955], ["C", "2i", 0.3972, 0.0237, 0.52], ["C", "2i", 0.4111, 0.0513, 0.0128], ["Br", "2i", 0.3821, 0.6543, 0.8344], ["Br", "2i", 0.4579, 0.6983, 0.3381]], "relaxed_in": "r²SCAN+rVV10", "starting_structure": "a measured one from the Crystallography Open Database"}, "values": {"sites": {"N1": {"Vzz_1e21_V_per_m2": -5.75, "asymmetry": 0.04, "isotope": "14N", "quadrupole_coupling_size_MHz": 2.84, "highest_NQR_line_MHz": 2.16}, "N2": {"Vzz_1e21_V_per_m2": -5.73, "asymmetry": 0.04, "isotope": "14N", "quadrupole_coupling_size_MHz": 2.83, "highest_NQR_line_MHz": 2.15}, "H1": {"Vzz_1e21_V_per_m2": 2.84, "asymmetry": 0.08, "isotope": "2H", "quadrupole_coupling_size_MHz": 0.196, "highest_NQR_line_MHz": 0.151}, "H2": {"Vzz_1e21_V_per_m2": 2.82, "asymmetry": 0.09, "isotope": "2H", "quadrupole_coupling_size_MHz": 0.195, "highest_NQR_line_MHz": 0.15}, "H3": {"Vzz_1e21_V_per_m2": 2.87, "asymmetry": 0.07, "isotope": "2H", "quadrupole_coupling_size_MHz": 0.198, "highest_NQR_line_MHz": 0.152}, "H4": {"Vzz_1e21_V_per_m2": 2.83, "asymmetry": 0.06, "isotope": "2H", "quadrupole_coupling_size_MHz": 0.196, "highest_NQR_line_MHz": 0.15}, "H5": {"Vzz_1e21_V_per_m2": 2.75, "asymmetry": 0.07, "isotope": "2H", "quadrupole_coupling_size_MHz": 0.19, "highest_NQR_line_MHz": 0.146}, "H6": {"Vzz_1e21_V_per_m2": 2.75, "asymmetry": 0.06, "isotope": "2H", "quadrupole_coupling_size_MHz": 0.19, "highest_NQR_line_MHz": 0.146}, "H7": {"Vzz_1e21_V_per_m2": 2.84, "asymmetry": 0.08, "isotope": "2H", "quadrupole_coupling_size_MHz": 0.196, "highest_NQR_line_MHz": 0.151}, "H8": {"Vzz_1e21_V_per_m2": 2.84, "asymmetry": 0.08, "isotope": "2H", "quadrupole_coupling_size_MHz": 0.196, "highest_NQR_line_MHz": 0.151}, "H9": {"Vzz_1e21_V_per_m2": 2.81, "asymmetry": 0.08, "isotope": "2H", "quadrupole_coupling_size_MHz": 0.194, "highest_NQR_line_MHz": 0.15}, "H10": {"Vzz_1e21_V_per_m2": 2.79, "asymmetry": 0.09, "isotope": "2H", "quadrupole_coupling_size_MHz": 0.193, "highest_NQR_line_MHz": 0.149}, "Zn": {"Vzz_1e21_V_per_m2": 2.49, "asymmetry": 0.55, "isotope": "67Zn", "quadrupole_coupling_size_MHz": 7.36, "highest_NQR_line_MHz": 2.1}, "C1": {"Vzz_1e21_V_per_m2": 3.05, "asymmetry": 0.87}, "C2": {"Vzz_1e21_V_per_m2": 3.05, "asymmetry": 0.87}, "C3": {"Vzz_1e21_V_per_m2": 2.85, "asymmetry": 0.1}, "C4": {"Vzz_1e21_V_per_m2": 2.87, "asymmetry": 0.09}, "C5": {"Vzz_1e21_V_per_m2": 3.12, "asymmetry": 0.87}, "C6": {"Vzz_1e21_V_per_m2": 3.12, "asymmetry": 0.87}, "C7": {"Vzz_1e21_V_per_m2": 2.98, "asymmetry": 0.08}, "C8": {"Vzz_1e21_V_per_m2": 2.96, "asymmetry": 0.09}, "C9": {"Vzz_1e21_V_per_m2": 3.66, "asymmetry": 0.19}, "C10": {"Vzz_1e21_V_per_m2": 3.66, "asymmetry": 0.19}, "C11": {"Vzz_1e21_V_per_m2": 2.95, "asymmetry": 0.46}, "C12": {"Vzz_1e21_V_per_m2": 3.05, "asymmetry": 0.44}, "Br1": {"Vzz_1e21_V_per_m2": 24.6, "asymmetry": 0.04, "Vzz_axis": "towards a neighbouring Zn", "isotope": "79Br", "quadrupole_coupling_size_MHz": 184, "highest_NQR_line_MHz": 91.9}, "Br2": {"Vzz_1e21_V_per_m2": 22.9, "asymmetry": 0.08, "Vzz_axis": "towards a neighbouring Zn", "isotope": "79Br", "quadrupole_coupling_size_MHz": 171, "highest_NQR_line_MHz": 85.4}}}, "ground_state": {"method": "r²SCAN+rVV10", "program": "dft", "energy_above_hull_meV_per_atom": 197, "magnetic_order": "none"}, "notes_on_the_results": {"notes": ["By Löwdin's projections, Br1's p orbital along the axis of Vzz holds 1.78 electrons, and the two across it 1.96 each on average; Br2's p orbital along the axis of Vzz holds 1.79 electrons, and the two across it 1.95 each on average. These counts move charge from anions to cations, so they compare only between sites with like neighbours, and to about 0.03 electron. In our tests an imbalance of under 0.2 electron followed the gradient poorly.", "Where the asymmetry is near 1, Vzz's sign and axis say little."]}, "run_times": {"this_property": ["r²SCAN+rVV10 single point with electric field gradients (54 atoms, 64 k-points): 24 s on 16 vCPUs (AMD EPYC).", "r²SCAN+rVV10 single point (54 atoms, 64 k-points): 40 s on 16 vCPUs (AMD EPYC).", "Together these used 17 vCPU-minutes."]}}